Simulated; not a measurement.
{"film": "amorphous In–Ga–Zn oxide (In:Ga:Zn = 5:1:6)", "defect": "an oxygen vacancy", "method": "Plane-wave PAW DFT in VASP 6.6.1, with the potentials In_d, Ga_d_GW, Zn, O and H, at 450 eV, in a periodic amorphous cell of about 72 metal atoms, made self-consistent at the one k-point (¼, ¼, ¼). Each run begins with a rough one in PBEsol, which in a charged cell gives a BRMIX warning, as it starts from neutral atoms. Every run is a single point at a structure that r²SCAN relaxed in our DFT code, in a cell that a learned potential had quenched. A defect's structure is a minimum from a search about one site. It needn't be the lowest there, nor its charge the stable one. The cell has one defect for about 100 O, and a uniform background cancels any charge. Its O are matched to the perfect film's by the least movement, which also names any vacant site, and a distance from the defect is from the nearest of that site and its H. r²SCAN and LAK are meta-GGAs, and HSE06 is a screened hybrid. A hyperfine coupling, as ESR or ENDOR sees it, is between the cell's one unpaired electron and a nucleus, with the atoms at rest, scalar relativity and no spin–orbit coupling. It has an isotropic (Fermi contact) part and a dipolar one, and its principal values include both. The core's polarisation is included for O, and left out for the metals. The nuclear g-factors are 5.586 for ¹H, −0.758 for ¹⁷O, 1.231 for ¹¹⁵In, 1.344 for ⁶⁹Ga and 0.350 for ⁶⁷Zn, from PySCF's table. An atom's spin is that within its own sphere, so the atoms' spins add up to less than one, and H's small sphere holds only about 37% of a neutral H atom's. The spread is the share of the atoms over which the spin lies, by the participation ratio of their spins' sizes. The pattern's standard deviation is that in field of all the ESR lines together, resolved splittings included, from the couplings of all the cell's In, Ga and H, taken as those isotopes, over all directions, at a g of 2 and in a much greater field. It isn't one line's width, and where one nucleus gives most of it, ESR may see separate lines. In, Ga and Zn count as bonded to O within 2.65, 2.35 and 2.5 Å, and to H within 2.45, 2.2 and 2.25, and H to O within 1.3.", "film's_making": "The film is modelled by 7 cubic, periodic and stoichiometric cells of 162 atoms, with no surface and no hydrogen of their own. A learned potential cooled each from a melt, at 10 K/ps from 1,900 to 700 K, at no pressure. 1 more of this film's cells was dropped for beginning to crystallise. r²SCAN relaxed the cells to zero pressure, though a cube keeps a shear stress of about 1 GPa, and aged them: it put a vacancy (neutral, and +2) or a proton at each O, or a hydride beside each metal atom, relaxed, undid that and relaxed again, and kept any form that was over 0.04 eV lower with no O–O or metal–metal bond. A wider search can still find lower ones. A sputtered or ALD film isn't made so, and its structure may differ.", "known_errors": "Such a form is almost never the stable one, and many sites have none. Of about 2,100, 99% lay over the mean of the two neighbouring charges in HSE06, and a neutral H atom by 1.7 to 3.2 eV. In eight small radicals in r²SCAN, each element's largest principal values were on average within 3% of those of PySCF with all electrons. In another, whose spin lies in a p orbital of O, r²SCAN's isotropic part there was 50% too large, and HSE06's 4%. At a Zn with spin in its d shell, the core's term that is left out can exceed the isotropic coupling. In six defects' cells in r²SCAN, four k-points moved the largest isotropic coupling by at most 3%, though in three the gap closed, so a larger cell, which wasn't tried, might not hold the electron so. LAK's and HSE06's values are at r²SCAN's structure, and would differ at their own. No second code has repeated a film.", "lab_check": "Against the largest principal values at ten nuclei, of interstitial Zn in ZnSe, H in CaF₂, muonium in MgO and the radicals ZnH, GaO and InO, HSE06's median miss was 5%, with eight within 30%, which passes our bars of 15% and three quarters. r²SCAN's was 5%, and LAK's 6%. But the only Ga and In among them, in GaO and InO, were 46 and 68% too small in HSE06, 30 and 44% in r²SCAN, and 10 and 12% in LAK. We found no measured coupling of a vacancy, or in a film.", "series": "Hyperfine couplings: oxygen vacancies in amorphous In–Ga–Zn oxide (In:Ga:Zn = 5:1:6)", "cell": {"name": "cell 7, site 139, from a later search", "atoms_with_no_defect": "In30 Ga6 Zn36 O90", "side_Å": 12.73, "film's_density_g/cm³": 6.14}, "charge": "+1", "metals_about_the_vacant_site_in_the_perfect_film": "InGaZn2", "atoms_within_4_Å_of_the_defect_or_described_below,_by_their_numbers_in_this_cell,_xyz_in_Å": "the vacant site: 0.00 0.00 0.00; Zn 54: -0.96 0.08 1.48; Zn 58: 1.46 0.96 0.47; In 24: 1.22 -2.15 0.67; O 139: 1.89 -0.44 1.76; O 154: -0.55 -1.91 1.97; O 143: -2.09 -0.44 -1.98; Ga 30: -0.84 -1.80 -2.17; O 130: -0.05 -2.88 -0.89; O 138: -2.82 -0.30 1.08; O 145: 2.92 0.66 -0.74; O 131: 1.34 2.64 1.31; O 99: 0.79 -1.35 -2.89; O 86: -0.32 0.68 3.26; Zn 60: -0.07 2.23 -2.69; Zn 50: -3.22 -1.26 -0.57; Zn 41: 0.78 -0.97 3.46; O 90: 2.67 -2.46 -0.75; In 25: 2.89 -0.85 -2.26; O 118: 1.43 3.01 -1.85; In 23: -2.41 3.13 -0.11; O 129: -1.85 2.77 -2.14; In 7: 2.71 3.17 2.78; In 2: -2.93 -2.03 2.35", "about_this_form": ["In r²SCAN this form's highest filled level lies over the conduction edge or within 0.6 eV of it, so in a larger cell the band may take its electrons.", "The perfect film here is a lower form of the cell, to which the search for this defect led."], "electrons": "one more than O²⁻, OH⁻, H⁻ and H₂ need", "spin's_spread": {"r²SCAN": 0.076, "LAK": 0.07, "HSE06": 0.06}, "atom_with_the_most_spin_in_its_sphere": {"r²SCAN": "Zn 54", "LAK": "Zn 54", "HSE06": "Zn 54"}, "nuclei,_which_are_any_H_and_the_atoms_with_the_most_spin_or_contact_density": [{"nucleus": "⁶⁷Zn of atom 54", "neighbours": "O at 1.95, 1.98 and 2.08 Å; nearest metal Zn at 2.77 Å", "from_the_defect_Å": 1.77, "in_the_perfect_film": "O at 1.92, 1.95, 1.96 and 2.16 Å; nearest metal Zn at 2.89 Å", "moved_from_there_Å": 0.18, "spin_in_s,_p_and_d": {"r²SCAN": "0.056 0.048 0.006", "LAK": "0.059 0.052 0.005", "HSE06": "0.061 0.050 0.005"}, "isotropic_coupling_MHz": {"r²SCAN": 257, "LAK": 259, "HSE06": 268}, "principal_values_MHz": {"r²SCAN": [247, 250, 274], "LAK": [248, 251, 278], "HSE06": [258, 261, 286]}}, {"nucleus": "⁶⁷Zn of atom 58", "neighbours": "O at 1.89, 1.92 and 1.95 Å; nearest metal Zn at 2.77 Å", "from_the_defect_Å": 1.81, "in_the_perfect_film": "O at 1.90, 1.92, 1.96 and 1.99 Å; nearest metal Zn at 3.07 Å", "moved_from_there_Å": 0.19, "spin_in_s,_p_and_d": {"r²SCAN": "0.038 0.046 0.008", "LAK": "0.039 0.048 0.007", "HSE06": "0.041 0.048 0.007"}, "isotropic_coupling_MHz": {"r²SCAN": 169, "LAK": 166, "HSE06": 179}, "principal_values_MHz": {"r²SCAN": [159, 161, 187], "LAK": [156, 158, 186], "HSE06": [169, 170, 197]}}, {"nucleus": "¹⁷O of atom 139", "neighbours_(and_how_many_O_each_metal_has)": "Ga at 1.88 Å (4 O), Zn at 1.95 Å (3 O), Zn at 2.10 Å (5 O), In at 2.14 Å (5 O)", "from_the_defect_Å": 2.62, "in_the_perfect_film": "Ga at 1.86 Å (4 O), Zn at 1.99 Å (4 O), Zn at 2.06 Å (6 O), In at 2.18 Å (6 O)", "moved_from_there_Å": 0.15, "spin_in_s,_p_and_d": {"r²SCAN": "0.006 0.037 0.000", "LAK": "0.006 0.038 0.000", "HSE06": "0.007 0.036 0.000"}, "isotropic_coupling_MHz": {"r²SCAN": -54.2, "LAK": -56.3, "HSE06": -59.7}, "principal_values_MHz": {"r²SCAN": [-46.5, -46.8, -69.2], "LAK": [-49.0, -49.1, -70.7], "HSE06": [-51.7, -52.3, -75.1]}}, {"nucleus": "¹⁷O of atom 131", "neighbours_(and_how_many_O_each_metal_has)": "Zn at 1.89 Å (3 O), Zn at 2.03 Å (4 O), Zn at 2.05 Å (4 O), In at 2.08 Å (5 O)", "from_the_defect_Å": 3.24, "in_the_perfect_film": "Zn at 1.90 Å (4 O), Zn at 2.03 Å (4 O), Zn at 2.06 Å (4 O), In at 2.07 Å (5 O)", "moved_from_there_Å": 0.03, "spin_in_s,_p_and_d": {"r²SCAN": "0.004 0.027 0.000", "LAK": "0.004 0.030 0.000", "HSE06": "0.005 0.025 0.000"}, "isotropic_coupling_MHz": {"r²SCAN": -38.2, "LAK": -38.9, "HSE06": -40.1}, "principal_values_MHz": {"r²SCAN": [-32.6, -32.8, -49.2], "LAK": [-33.3, -33.4, -50.2], "HSE06": [-34.7, -35.1, -50.5]}}, {"nucleus": "¹¹⁵In of atom 7", "neighbours": "O at 2.01, 2.08, 2.18, 2.23 and 2.24 Å; nearest metal Zn at 2.93 Å", "from_the_defect_Å": 5.02, "in_the_perfect_film": "O at 2.02, 2.07, 2.18, 2.24 and 2.26 Å; nearest metal Zn at 2.93 Å", "moved_from_there_Å": 0.01, "spin_in_s,_p_and_d": {"r²SCAN": "0.003 0.002 0.001", "LAK": "0.003 0.002 0.001", "HSE06": "0.003 0.002 0.000"}, "isotropic_coupling_MHz": {"r²SCAN": 86.8, "LAK": 73.2, "HSE06": 77.6}, "principal_values_MHz": {"r²SCAN": [83.9, 84.1, 92.6], "LAK": [70.1, 70.3, 79.2], "HSE06": [74.7, 74.7, 83.5]}}, {"nucleus": "¹¹⁵In of atom 2", "neighbours": "O at 2.13, 2.15, 2.15, 2.20, 2.22 and 2.42 Å; nearest metal Zn at 3.02 Å", "from_the_defect_Å": 4.27, "in_the_perfect_film": "O at 2.14, 2.14, 2.15, 2.23, 2.27 and 2.31 Å; nearest metal Zn at 2.94 Å", "moved_from_there_Å": 0.07, "spin_in_s,_p_and_d": {"r²SCAN": "0.003 0.000 0.000", "LAK": "0.002 0.000 0.000", "HSE06": "0.002 0.000 0.000"}, "isotropic_coupling_MHz": {"r²SCAN": 76.8, "LAK": 57.3, "HSE06": 68.1}, "principal_values_MHz": {"r²SCAN": [76.4, 76.5, 77.5], "LAK": [56.9, 57.1, 57.9], "HSE06": [67.7, 67.8, 68.8]}}], "ESR_pattern's_standard_deviation_mT": {"whole": {"r²SCAN": 17.7, "LAK": 13.0, "HSE06": 16.1}, "without_the_nucleus_that_adds_most": {"r²SCAN": 15.2, "LAK": 10.6, "HSE06": 14.0}}, "run_times": ["r²SCAN single point with spin, and hyperfine couplings, in VASP (161 atoms): 2,016 s on 16 vCPUs (AMD EPYC).", "LAK single point with spin, and hyperfine couplings, in VASP (161 atoms): 1,546 s on 16 vCPUs (Intel Xeon).", "HSE06 single point with spin, and hyperfine couplings, in VASP (161 atoms): 3,072 s on 32 vCPUs (AMD EPYC)."]}